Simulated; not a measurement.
{"material": "amorphous SiO₂/largely crystalline HfO₂ with an oxide layer of 50% Al and 50% Mg, at 3.6×10¹⁴ cations/cm²", "family": "thinner and thicker dipole layers between amorphous silica and largely crystalline hafnia", "design": {"dopant": "Mg", "codopant": "Al", "share": 50, "cations": 4}, "added_cations_1e14_per_cm2": {"Al": 1.81, "Mg": 1.81}, "method": "Learned potentials made this structure. NEP89 quenched the two films, and PET-MAD relaxed them, and then, with every mass set to 25 u, melted the middle of the stack at 5000 K, held it at 3200 K for 4.5 ps, cooled it to 1400 K in 9 ps and then to 100 K, and relaxed it. r²SCAN at 500 eV (PAW, Γ point, dipole correction) then relaxed it for up to 12 steps, towards 0.12 eV/Å. Atoms tagged 0 stayed where the potentials put them, and those tagged 2 moved as one body. The undoped stacks' and crystalline oxides' values were calculated beforehand in the DFT code, with the same PAW files. A threshold shift is the vacuum step of a blank, which is the same stack with a layer of HfO₂, less this stack's. The blank's layer has as many cations as this one. What HSE06 adds to the blank is taken from a blank with eight. No cell was tested for whether bonds still join the silica to the hafnia.", "check_against_measurements": "At this dose the method failed its check. With La, Al and Y, mean shifts from the blank were 0.165 V off, where predicting no shift gives 0.166, though the three came out in the measured order. From the stack with no layer, which wasn't the check's zero, they were 0.05 V off. The measured values were interpolated or scaled from other doses, and the other elements and quantities are unchecked at this one. Measured with Al alone, in other stacks: +40 mV for each 10¹⁴/cm² (Suarez-Segovia et al., IEEE Electron Device Letters), and +0.12 V for 0.56 nm of its oxide (Zheng et al., IEEE Transactions on Electron Devices, 2022). Measured with Mg alone, in other stacks: −0.2 V (Ritzenthaler et al., ICICDT 2015) and −0.5 V (Sato et al., VLSI Symposium 2008), both at unknown doses.", "limits": "There is no silicon channel, gate metal or fixed charge, and the layer was put at the interface by hand. The potentials have no explicit long-range electrostatics. PET-MAD's energies favour large dipoles more than r²SCAN's do, so it probably exaggerates differences between layers. The slab's free faces can set its gap. The melt's height is fixed by an assumed volume for each oxide, which the added thickness mostly repeats.", "note": "This is one small glass. Its step scatters from glass to glass by 0.6 to 1.2 V, depending on the layer, so only the mean of many is a prediction. A state's shares are as the DFT code divides it among the atoms, and another division would give other shares.", "zero_of_the_shifts": "The blank only adds HfO₂ to HfO₂, which should shift nothing, yet its vacuum step lies 0.21 ± 0.05 V from that of the stack with no layer, for an unknown cause. So the zero of these shifts is unsure by about that much, and those from the blank were mostly more negative than the measured ones. This layer's mean shift is negative from the blank and positive from the stack with no layer, so the calculation doesn't show which way it moves a threshold.", "threshold_shift_of_all_cells_V": {"mean": -0.054, "standard_error": 0.075, "cells": 126, "mean_from_the_stack_with_no_layer": 0.156}, "r2SCAN": {"vacuum_step_hafnia_less_silica_eV": -1.647, "slab_gap_eV": 4.378, "highest_filled_state_shares": {"O": 0.95, "Si": 0.01, "Hf": 0.02, "Al": 0.01, "Mg": 0.0}, "lowest_empty_state_shares": {"O": 0.41, "Si": 0.0, "Hf": 0.58, "Al": 0.0, "Mg": 0.0}, "threshold_shift_V": 0.218, "largest_force_left_eV_per_angstrom": 0.04, "dopants": {"Al": {"effective_coordination_number": 3.71, "oxygen_bond_angstrom": 1.77, "share_of_its_oxygens_on_Si": 0.43, "share_of_its_oxygens_on_Hf": 0.43}, "Mg": {"effective_coordination_number": 4.8, "oxygen_bond_angstrom": 2.072, "share_of_its_oxygens_on_Si": 0.36, "share_of_its_oxygens_on_Hf": 0.73}}, "Si_O_Si_bridges": 42, "oxygens_on_one_Si": 12, "O_O_bonds": 0}, "structure_from_the_learned_potentials": {"cell_angstrom": [10.5, 10.5, 27.0], "elements": "O O O O O Si Si O O O O O O O Si O O Si O O O Si Si Si Si O O Si O O O Si O Si O O O O O O O Si O O O Si O Si O O Si Si O O Si O Si O O Si Si O O O Si O Si O O Si O Si O O O O Hf Hf O Hf Hf O O O O O O O O Hf O O Hf Hf O Hf O Hf Hf O O O Hf O Hf Hf O Hf O Hf O O O O Hf O Hf Hf O Hf O Hf O Hf O O O O O O O O O O O O O O O Hf Hf Hf O O O O Al O Al O O Mg Mg", "tags": "000100001100000111100001011101001111100100100110101111101101001110011110211212212211111222212122211111211222112122121222111211122212112221212112111111111", "positions_angstrom": [[8.595, 2.858, 5.039], [7.49, 2.323, 7.35], [4.572, 2.184, 7.634], [2.741, 0.798, 12.478], [8.938, 7.068, 8.291], [7.246, 3.088, 5.94], [4.482, 1.883, 6.045], [7.182, 4.684, 6.223], [7.574, 1.695, 12.129], [4.573, 0.09, 9.404], [0.291, 10.341, 7.704], [3.583, 8.041, 5.588], [9.866, 8.601, 5.998], [5.073, 6.066, 6.152], [10.054, 2.414, 5.642], [8.737, 5.876, 10.327], [0.847, 2.302, 11.641], [4.379, 1.685, 9.221], [5.23, 0.922, 12.422], [5.875, 2.416, 5.361], [7.478, 7.368, 6.189], [3.532, 6.531, 6.192], [8.811, 2.454, 8.272], [5.011, 7.895, 11.686], [6.568, 6.095, 6.726], [8.336, 3.904, 8.968], [2.216, 9.228, 10.136], [4.04, 0.009, 13.024], [2.935, 6.519, 7.712], [3.334, 4.977, 9.793], [10.207, 0.818, 5.304], [3.209, 9.513, 6.175], [2.942, 1.971, 9.948], [10.169, 9.713, 13.48], [0.656, 9.479, 12.24], [0.954, 2.772, 14.567], [8.999, 1.176, 9.202], [2.65, 5.409, 5.378], [6.499, 6.269, 8.347], [5.525, 2.385, 10.222], [4.184, 0.282, 5.8], [2.167, 3.931, 5.919], [0.728, 5.617, 8.943], [8.343, 9.506, 7.816], [10.048, 2.59, 7.252], [7.476, 5.281, 9.381], [6.902, 7.771, 14.987], [9.527, 10.202, 8.714], [6.461, 5.006, 10.584], [0.786, 3.398, 5.215], [2.434, 2.12, 11.538], [0.77, 8.897, 10.768], [9.967, 9.518, 10.044], [4.639, 8.129, 10.061], [10.013, 6.508, 9.517], [2.064, 4.099, 7.553], [3.649, 9.251, 9.343], [4.121, 9.045, 12.357], [1.741, 9.798, 5.58], [6.031, 2.135, 11.796], [8.673, 8.107, 7.022], [3.147, 9.31, 7.777], [0.35, 7.347, 10.626], [6.58, 7.941, 12.258], [7.643, 7.662, 13.518], [3.262, 2.797, 5.514], [2.335, 5.307, 8.624], [4.466, 6.448, 12.163], [7.46, 2.325, 14.793], [7.851, 1.21, 13.69], [8.955, 8.645, 13.396], [0.245, 10.005, 6.114], [3.79, 2.839, 21.894], [5.02, 2.883, 18.282], [1.981, 7.79, 16.898], [1.348, 2.838, 21.954], [8.911, 1.084, 17.835], [2.497, 4.588, 21.529], [8.998, 8.087, 19.94], [0.928, 3.013, 16.474], [10.409, 6.337, 20.43], [9.038, 9.842, 21.89], [7.69, 2.71, 17.699], [4.689, 6.391, 18.185], [0.418, 6.211, 14.479], [2.646, 2.362, 17.181], [4.882, 4.586, 16.162], [9.038, 2.842, 21.893], [6.596, 2.84, 21.947], [2.496, 1.087, 21.528], [6.277, 1.09, 20.129], [7.437, 6.619, 17.846], [7.743, 4.589, 21.521], [4.005, 1.116, 17.834], [1.348, 9.836, 21.953], [10.411, 2.839, 20.424], [9.0, 1.096, 19.936], [4.528, 4.692, 11.346], [5.956, 9.772, 15.629], [4.981, 9.795, 18.347], [10.138, 2.976, 18.259], [9.348, 3.826, 13.113], [2.497, 8.086, 21.53], [4.302, 10.242, 14.583], [0.707, 6.323, 16.396], [5.159, 6.34, 20.42], [6.273, 4.59, 20.13], [7.744, 8.088, 21.522], [9.838, 4.568, 16.065], [6.242, 3.043, 16.308], [3.75, 1.09, 19.942], [10.045, 6.247, 18.238], [6.597, 6.34, 21.946], [3.79, 9.842, 21.9], [8.658, 8.204, 17.872], [3.748, 8.094, 19.943], [0.833, 9.646, 16.63], [7.746, 1.09, 21.52], [1.025, 1.088, 20.138], [10.412, 9.837, 20.423], [0.685, 9.708, 14.7], [8.709, 4.636, 17.775], [1.876, 4.823, 16.97], [5.159, 2.839, 20.421], [9.514, 0.837, 13.487], [7.147, 10.351, 14.166], [10.41, 1.063, 16.552], [1.023, 4.59, 20.143], [1.35, 6.337, 21.961], [3.793, 6.34, 21.897], [10.108, 9.793, 18.364], [6.598, 9.84, 21.948], [2.592, 10.112, 17.512], [9.919, 8.089, 16.402], [8.995, 4.595, 19.938], [3.746, 4.593, 19.94], [9.038, 6.339, 21.902], [7.35, 4.789, 16.234], [1.025, 8.084, 20.141], [3.688, 8.264, 17.85], [5.159, 9.84, 20.424], [5.934, 6.295, 16.486], [7.713, 9.931, 17.219], [6.275, 8.091, 20.131], [3.269, 3.38, 12.107], [8.173, 6.094, 13.475], [9.569, 5.158, 14.252], [5.485, 1.119, 16.415], [0.02, 2.503, 13.144], [5.939, 3.585, 12.513], [4.892, 8.106, 16.278], [3.633, 4.383, 17.799], [7.728, 4.604, 12.189]]}, "structure_after_r2SCAN": {"cell_angstrom": [10.5, 10.5, 27.0], "elements": "O O O O O Si Si O O O O O O O Si O O Si O O O Si Si Si Si O O Si O O O Si O Si O O O O O O O Si O O O Si O Si O O Si Si O O Si O Si O O Si Si O O O Si O Si O O Si O Si O O O O Hf Hf O Hf Hf O O O O O O O O Hf O O Hf Hf O Hf O Hf Hf O O O Hf O Hf Hf O Hf O Hf O O O O Hf O Hf Hf O Hf O Hf O Hf O O O O O O O O O O O O O O O Hf Hf Hf O O O O Al O Al O O Mg Mg", "tags": "000100001100000111100001011101001111100100100110101111101101001110011110211212212211111222212122211111211222112122121222111211122212112221212112111111111", "positions_angstrom": [[8.595, 2.858, 5.039], [7.49, 2.323, 7.35], [4.572, 2.184, 7.634], [2.574, 0.903, 12.357], [8.938, 7.068, 8.291], [7.246, 3.088, 5.94], [4.482, 1.883, 6.045], [7.182, 4.684, 6.223], [7.444, 1.81, 12.056], [4.459, 0.173, 9.458], [0.291, 10.341, 7.704], [3.583, 8.041, 5.588], [9.866, 8.601, 5.998], [5.073, 6.066, 6.152], [10.054, 2.414, 5.642], [8.697, 5.878, 10.326], [0.719, 2.46, 11.511], [4.288, 1.761, 9.212], [5.076, 1.044, 12.374], [5.875, 2.416, 5.361], [7.478, 7.368, 6.189], [3.532, 6.531, 6.192], [8.811, 2.454, 8.272], [4.915, 8.016, 11.67], [6.568, 6.095, 6.726], [8.311, 3.902, 8.972], [2.147, 9.218, 10.103], [3.866, 0.141, 12.947], [2.935, 6.519, 7.712], [3.347, 5.001, 9.777], [10.207, 0.818, 5.304], [3.209, 9.513, 6.175], [2.834, 2.09, 9.874], [10.067, 9.876, 13.375], [0.585, 9.546, 12.188], [0.79, 3.004, 14.413], [9.011, 1.177, 9.205], [2.65, 5.409, 5.378], [6.499, 6.269, 8.347], [5.405, 2.502, 10.209], [4.184, 0.282, 5.8], [2.167, 3.931, 5.919], [0.73, 5.627, 8.954], [8.343, 9.506, 7.816], [10.048, 2.59, 7.252], [7.444, 5.275, 9.378], [6.779, 7.965, 14.915], [9.527, 10.202, 8.714], [6.391, 5.04, 10.564], [0.786, 3.398, 5.215], [2.307, 2.25, 11.449], [0.722, 8.874, 10.76], [9.911, 9.446, 10.015], [4.599, 8.2, 10.045], [9.99, 6.495, 9.524], [2.064, 4.099, 7.553], [3.591, 9.304, 9.344], [3.997, 9.158, 12.321], [1.741, 9.798, 5.58], [5.9, 2.244, 11.769], [8.673, 8.107, 7.022], [3.147, 9.31, 7.777], [0.32, 7.318, 10.664], [6.48, 8.121, 12.203], [7.531, 7.848, 13.454], [3.262, 2.797, 5.514], [2.335, 5.307, 8.624], [4.4, 6.562, 12.162], [7.409, 2.464, 14.731], [7.742, 1.345, 13.615], [8.841, 8.825, 13.323], [0.245, 10.005, 6.114], [3.5, 3.132, 21.685], [4.767, 3.169, 18.074], [1.753, 8.07, 16.735], [1.058, 3.132, 21.746], [8.639, 1.372, 17.624], [2.207, 4.881, 21.32], [8.708, 8.381, 19.731], [0.692, 3.284, 16.305], [10.119, 6.63, 20.221], [8.748, 10.136, 21.682], [7.426, 3.001, 17.542], [4.439, 6.655, 17.995], [0.286, 6.45, 14.29], [2.397, 2.626, 16.993], [4.66, 4.839, 15.946], [8.748, 3.136, 21.684], [6.306, 3.133, 21.738], [2.206, 1.381, 21.319], [5.987, 1.384, 19.92], [7.199, 6.853, 17.685], [7.453, 4.883, 21.313], [3.767, 1.4, 17.626], [1.058, 10.13, 21.744], [10.121, 3.133, 20.215], [8.71, 1.389, 19.728], [4.45, 4.787, 11.374], [5.765, 10.012, 15.547], [4.762, 10.073, 18.115], [9.876, 3.256, 18.059], [9.232, 4.01, 12.975], [2.207, 8.38, 21.321], [4.08, 10.444, 14.517], [0.496, 6.606, 16.211], [4.869, 6.634, 20.211], [5.983, 4.884, 19.922], [7.454, 8.382, 21.313], [9.626, 4.845, 15.873], [6.025, 3.297, 16.105], [3.46, 1.384, 19.734], [9.791, 6.543, 18.036], [6.307, 6.634, 21.737], [3.5, 10.136, 21.691], [8.416, 8.451, 17.66], [3.458, 8.387, 19.734], [0.612, 9.93, 16.51], [7.456, 1.384, 21.311], [0.735, 1.382, 19.93], [10.122, 10.131, 20.215], [0.585, 9.958, 14.59], [8.464, 4.917, 17.576], [1.64, 5.1, 16.805], [4.869, 3.133, 20.212], [9.398, 0.986, 13.357], [6.988, 10.511, 14.079], [10.163, 1.334, 16.378], [0.733, 4.884, 19.934], [1.06, 6.631, 21.752], [3.503, 6.634, 21.688], [9.818, 10.075, 18.166], [6.308, 10.134, 21.739], [2.357, 10.382, 17.389], [9.7, 8.369, 16.211], [8.705, 4.889, 19.729], [3.456, 4.887, 19.731], [8.748, 6.632, 21.693], [7.128, 5.038, 16.037], [0.735, 8.377, 19.932], [3.463, 8.533, 17.647], [4.869, 10.134, 20.216], [5.711, 6.536, 16.305], [7.455, 10.192, 17.043], [5.985, 8.384, 19.922], [3.147, 3.481, 12.075], [8.041, 6.28, 13.382], [9.467, 5.364, 14.075], [5.261, 1.402, 16.218], [-0.123, 2.675, 12.998], [5.82, 3.676, 12.543], [4.676, 8.336, 16.085], [3.404, 4.666, 17.592], [7.604, 4.738, 12.149]]}, "run_times": ["melt and quench of 2 cells with the learned potential PET-MAD, 64 runs (153 atoms): 1,910 to 5,342 s each on 4 vCPUs (AMD EPYC, Intel Xeon).", "r²SCAN relaxation, 128 runs (153 atoms): 105 to 599 s each on 16 vCPUs (AMD EPYC, Intel Xeon).", "HSE06 single point, 3 runs (153 atoms): 315 to 392 s each on 16 vCPUs (AMD EPYC)."]}